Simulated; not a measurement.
{"material": "amorphous Al₀.₉Ba₀.₁O₁.₄₅ on GaSb", "family": "amorphous insulators on silicon, germanium and other cubic channels", "design": {"channel": "GaSb", "host": "Al", "guest": "Ba", "share": 0.1, "nitrogen": 0}, "what": "band alignment of amorphous Al₀.₉Ba₀.₁O₁.₄₅ and GaSb(001), as the mean of 10 stacks", "method": "A stack is periodic, with two abrupt interfaces on GaSb(001), and has no native oxide, interlayer or hydrogen. No fixed charge is added. Both of the channel's faces end in Ga. The insulator has just enough extra anions to take the electrons of the faces' cut bonds. The insulator was melted and quenched between the faces by the learned potential PET-MAD, with every mass set to 25 u, under restraints that keep the channel whole, its back bonds free of anions, the anions apart and the film unpolarised. Then r²SCAN relaxed it for up to about eight steps at one k-point, with the channel's inner planes held, and lined up the two sides by the potentials at their atoms. The insulator's edges are medians over 6 cells of the glass alone, which PET-MAD quenched and r²SCAN relaxed. They are from PBE0 with 1/ε∞ of exact exchange, in one snapshot of PET-MAD's zero-point and 300 K vibrations. The channel's edges are HSE06's at r²SCAN's lattice, with the valence edge raised as spin–orbit coupling raises r²SCAN's. The code is our DFT code, but for the channel's lattice and spin–orbit shift and the glass's ε∞, which are VASP's. VASP is version 6.6.1, in our patched build r9 for the channel, and our patched build r10 for the permittivity. Stacks and cells of the glass are tested by their structures, with limits of our own, and those that fail are left out of the means. A stack fails if no chain of bonds leads through its insulator, if it holds a molecule of N₂, or if it partly crystallised. A cell of the glass fails for either of the last two reasons, and also counts as partly crystallised if neighbouring cations' bond-order vectors q₆ overlap by over 0.5 on average. One with a bond between two anions is also run in r²SCAN on 2×2×2 k-points, and fails unless it has a gap of at least 0.5 eV there. Any that fail several tests are counted under only one. The method's own check against measurements was made without these tests. PET-MAD gives forces in two ways, as the gradient of its energy and by a quicker direct prediction, which needn't agree with it. The glass alone was quenched with the gradient. The stacks, and the glasses in the method's own check against measurements, were quenched with the direct forces. On average, the middles of the stacks' films are 96% as dense as the glass. The optical permittivity is from r²SCAN in VASP.", "check_against_measurements": {"summary": "This method failed its check, against internal photoemission from one group on 12 channels and photoemission from seven groups on silicon. Between channels, a change in the insulator's conduction edge over the channel's valence edge was 0.68 eV off (root mean square), where 0.5 was allowed and predicting no change gives 0.70. A change of insulator was 0.69 eV off for electrons, against 0.64, and 0.87 for holes, against 0.92. Without silica, both were about twice as far off as predicting no change. Against internal photoemission, the conduction edges of insulators other than silica lay 0.5 eV too low on silicon, on average, and 0.5 eV too high on germanium. Barriers for holes were 0.7 eV too high on average, and Al₂O₃'s and HfO₂'s on silicon 0.9 to 2.3 eV too high. Nine of the alloy channels weren't compared, SiGe among them. The channel's gap, which the barrier for electrons subtracts, is unchecked, as are the density, the permittivity and the bonds.", "properties": {}}, "caveats": ["The potential feels no long-range field, and it sets where the ions near the interface end up, and so the interface's dipole. Melting eight pairs again in r²SCAN moved their mean barriers by up to 0.7 eV, and the standard errors leave that out.", "A stack has a gap if r²SCAN gives it over 0.3 eV at its one k-point. The others are averaged in, and the mean is unsound if they are the majority.", "By our own rule, a cell is partly crystallised if its cations' strongest Bragg peak is over half a perfect crystal's. Glassy ones have 0.15 to 0.4 of it, and some lie between.", "The hybrid's gaps of these glasses can miss those of real films by about 2 eV either way. Silica's is 9.9 eV against a measured 8.9 (Afanas'ev and Stesmans, 2000)."], "against_photoemission": "This very pair wasn't compared. In the check's Al₂O₃ on GaSb, the insulator's conduction edge over the channel's valence edge is within 0.1 eV of one group's measured value, and the barrier for holes is 1.14 eV above what follows from that group's gap of the insulator. This design may miss by another amount.", "percent_of_stacks_with_a_gap": 90.0, "channel_gap_ev": 0.516, "values": {"electron_barrier_ev": 2.427, "hole_barrier_ev": 4.171, "insulator_gap_ev": 7.114, "density_g_cm3": 3.14, "optical_permittivity": 2.626}, "standard_errors_of_sampling": {"electron_barrier_ev": 0.112, "hole_barrier_ev": 0.138, "insulator_gap_ev": 0.093, "density_g_cm3": 0.05, "optical_permittivity": 0.026}, "standard_deviation_between_stacks_ev": 0.348, "with_the_glass_edges_from": {"r2scan": {"electron_barrier_ev": 1.556, "hole_barrier_ev": 2.17}, "hse06": {"electron_barrier_ev": 1.769, "hole_barrier_ev": 3.001}, "dielectric_dependent_pbe0_at_rest": {"electron_barrier_ev": 2.508, "hole_barrier_ev": 4.307}}, "tests_of_the_structures": {"stacks": {"calculated": 10, "passed": 10}, "cells_of_the_glass": {"calculated": 6, "passed": 6}}, "definitions": "The barrier for holes is the channel's valence edge less the insulator's, and that for electrons is the insulator's conduction edge less the channel's. By our own rule, the glass's valence edge passes over one filled level for every 20 anions, which in oxides usually puts it 0.2 to 0.7 eV under the highest, and with nitrogen can put it further. Its conduction edge passes over up to as many empty levels that are spread over fewer than ten atoms.", "run_times": ["r²SCAN and HSE06 on the channel's crystal in our DFT code (8 atoms): 64 s on 16 vCPUs (AMD EPYC).", "melt and quench of the insulator on the channel with PET-MAD, 10 runs (279 atoms): 726 to 1,341 s each on 16 vCPUs (AMD EPYC, Intel Xeon).", "r²SCAN relaxation of the stack in our DFT code, 10 runs (279 atoms): 305 to 734 s each on 16 vCPUs (AMD EPYC, Intel Xeon).", "melt, quench and vibrations of the glass with PET-MAD, on its energy's gradient, 6 runs (120 atoms): 2,258 to 3,999 s each on 4 vCPUs (AMD EPYC, Intel Xeon).", "r²SCAN relaxation of the glass in our DFT code, 6 runs (120 atoms): 71 to 182 s each on 16 vCPUs (AMD EPYC, Intel Xeon).", "levels of the glass in our DFT code, once with HSE06 and twice with dielectric-dependent PBE0, 6 runs (120 atoms): 143 to 210 s each on 16 vCPUs (AMD EPYC)."]}